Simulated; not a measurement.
{"material": "amorphous Zr₅₉Ta₃₄Ni₇", "nominal_atomic_percent": {"Ni": 7.0, "Ta": 34.0, "Zr": 59.0}, "how_its_cells_were_made": "The learned potential PET-MAD-S 1.6 cooled 6 melts of about 100 atoms (starting temperature 2300 to 2400 K) at 18 to 55 K/ps, with its pressure corrected to DFT's, to 45% of their starting temperature, and then to 300 K in a few ps. VASP, in r²SCAN at one k-point, without spin, then relaxed each glass's atoms and volume at 0 K. So fast a quench leaves more disorder than a real glass has, and the composition may really crystallise or unmix.", "cell": "Number 1 of 6. One cell's values scatter about the glass's.", "atoms_in_the_cell": {"Ni": 7, "Ta": 34, "Zr": 59}, "structure": {"method": "A learned potential's quench, relaxed in r²SCAN by VASP.", "cubic_cell_side_angstrom": 12.752, "positions_angstrom": {"Ni": [[8.73, 0.47, 4.97], [4.25, 12.06, 12.28], [3.08, 7.42, 7.98], [6.77, 5.39, 12.16], [6.32, 1.68, 5.81], [4.35, 5.26, 2.94], [11.0, 10.2, 6.75]], "Ta": [[0.75, 3.52, 8.56], [3.98, 11.07, 4.76], [0.17, 4.35, 1.64], [0.13, 3.05, 5.81], [2.55, 1.05, 11.95], [2.91, 8.49, 0.61], [1.17, 5.56, 6.82], [8.43, 4.8, 3.75], [3.95, 7.75, 3.2], [1.23, 6.41, 9.53], [1.15, 7.09, 2.58], [2.02, 0.43, 4.71], [1.07, 0.91, 7.41], [6.68, 5.42, 9.73], [12.26, 6.12, 4.56], [6.4, 6.54, 3.83], [1.56, 8.92, 11.08], [5.71, 3.82, 4.52], [1.96, 11.09, 0.15], [9.26, 12.11, 7.4], [7.67, 2.13, 3.21], [7.57, 1.05, 8.38], [11.86, 11.85, 8.48], [0.16, 1.28, 10.21], [12.14, 8.89, 4.12], [2.58, 0.15, 2.0], [2.98, 2.01, 9.31], [11.06, 6.59, 2.08], [8.73, 1.35, 0.53], [9.04, 6.85, 8.71], [8.8, 3.95, 8.74], [11.46, 5.35, 9.16], [0.6, 2.04, 3.13], [9.74, 9.32, 2.26]], "Zr": [[10.5, 4.95, 6.52], [4.8, 1.03, 3.83], [5.83, 3.08, 7.97], [4.69, 10.75, 1.82], [5.6, 1.12, 0.79], [6.71, 10.86, 8.77], [10.01, 8.49, 12.43], [2.23, 11.83, 9.64], [4.21, 0.23, 7.0], [2.13, 4.73, 4.07], [11.59, 7.72, 7.0], [10.92, 2.0, 8.06], [7.63, 2.74, 11.14], [7.29, 9.78, 0.48], [8.46, 9.16, 6.94], [7.3, 12.18, 11.53], [9.4, 5.67, 11.32], [12.36, 11.17, 11.21], [1.98, 8.02, 5.49], [5.09, 0.4, 10.01], [5.48, 7.24, 0.68], [3.61, 4.8, 8.84], [4.25, 5.92, 6.04], [1.99, 10.05, 3.09], [4.65, 3.53, 11.54], [11.69, 0.27, 5.51], [0.87, 9.27, 8.38], [9.83, 10.86, 4.57], [11.07, 3.31, 11.28], [1.05, 10.87, 6.08], [12.73, 6.33, 12.26], [5.4, 8.71, 5.71], [7.57, 12.12, 2.47], [7.29, 8.1, 10.88], [3.23, 2.86, 1.65], [10.94, 3.61, 3.79], [7.32, 5.66, 6.55], [3.76, 9.94, 7.85], [4.55, 9.87, 11.15], [12.53, 11.76, 2.62], [10.13, 11.62, 0.41], [11.6, 8.12, 10.12], [9.46, 7.46, 4.55], [6.75, 11.76, 5.69], [7.1, 9.37, 3.48], [8.65, 2.73, 6.0], [9.66, 4.01, 1.13], [12.61, 9.12, 0.94], [9.87, 0.47, 10.4], [12.4, 1.39, 0.44], [8.21, 6.87, 1.47], [3.97, 6.82, 10.83], [2.87, 5.55, 0.78], [1.55, 3.79, 11.41], [10.33, 0.84, 2.78], [6.38, 4.09, 1.52], [9.55, 10.21, 9.74], [3.09, 2.94, 6.31], [5.82, 7.7, 8.37]]}}, "density": {"method": "The volume that VASP's r²SCAN gave after the learned potential's quench.", "known_error": "Against 31 measured amorphous metals it was 3% high on average, and its root-mean-square error in a change was 9%.", "g_per_cm3": 9.57}, "resistivity": {"method": "Calculated by the Kubo–Greenwood formula, in r²SCAN without spin, by our plane-wave PAW DFT code, at 500 eV on a shifted 3×3×3 mesh. The formula's delta function is broadened to a half-width of 0.1 eV at 1/e of its height. The conductivity is averaged over the axes. The structure is VASP's relaxed one, with no thermal motion, so the temperature enters only by the Fermi function. Spin–orbit coupling, localisation beyond the cell, and a real sample's impurities, voids and surfaces are left out.", "known_error": "It narrowly missed our bar on 93 measured amorphous metals with under 40% of Mn, Fe and Co. It was about 10% low on average, and the root-mean-square error of the logarithm was 26% (32% among films), against 53% for one constant. By a split made afterwards, the 71 that are based on transition metals give 21% against 28%, with 83% of clearly different pairs in the right order, where our bar is 85%. All ten that measure over 300 µΩ cm came out at 0.4 to 0.7 of that. Only one of the 93 held nitrogen, and none was a boride or phosphide of an early transition metal.", "at_300_k_microohm_cm": 141.0, "at_other_broadenings_microohm_cm": {"0.05 eV": 144.0, "0.2 eV": 139.0, "0.4 eV": 134.0}, "notes_on_the_results": {"cautions": ["Among the checked alloys that were calculated at 100 to 200 µΩ cm, one constant did as well as this method (22%), so a small difference from another such alloy may not be real."]}}, "density_of_states": {"method": "Our sums over the same levels, in r²SCAN without spin, by our plane-wave PAW DFT code, each broadened by exp(−x²/s²) with s = 0.15 eV, and counting both spins.", "known_error": "It wasn't checked against measurements. A measured Sommerfeld coefficient is larger than the bare one, by the electrons' coupling to vibrations and spins.", "at_the_fermi_level_per_ev_and_atom": 1.1}, "run_times": ["r²SCAN ground state and Kubo–Greenwood sums in our DFT code (100 atoms): 483 s on 16 vCPUs (AMD EPYC)."]}